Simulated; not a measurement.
{"formula": "LiTlZrSe3", "space_group": "P2_1/m", "property": "effective masses", "method": {"name": "r²SCAN+rVV10 without spin–orbit coupling or phonons, as the bare bands' conductivity masses, averaged over each edge's carriers at 300 K", "program": "The DFT code and BoltzTraP2 26.3.1", "known_error": "In our tests against HSE06 with spin–orbit coupling, r²SCAN's mean masses were 8% off for the electrons of 12 semiconductors and 13% off for the holes of nine, which were mostly too light."}, "notes": ["A carrier's mass is the harmonic mean over directions.", "The distance to the next band is the least at one k-point, among the states within 0.1 eV of the edge.", "Spin–orbit coupling on its heavy atoms can change the masses markedly.", "Coordinates of k are in the reciprocal axes of the conventional cell.", "The remaining notes are on the crystal's structure and ground state.", "Without spin–orbit coupling, a narrow gap in r²SCAN+rVV10 of a compound of Sb, Te, Hg or Tl can be too wide as well as too narrow."], "caution": "Some of these results are doubtful; see the notes after them.", "values": {"electron_mass_mₑ": 1.1, "electron_masses_by_direction_mₑ": {"along b": 0.4, "at 11° from [101]": 12, "at 15° from [10−1]": 30}, "electron_density_of_states_mass_mₑ": 3.9, "effective_density_of_conduction_states_at_300_K_per_cm3": 1.9e+20, "conduction_bottom_at": "near k = (0.31, 0, −0.24)", "distance_to_the_next_conduction_band_eV": 0.16, "hole_mass_mₑ": 0.7, "hole_masses_by_direction_mₑ": {"normal to the bc plane": 0.52, "along b": 0.65, "along c": 1.2}, "hole_density_of_states_mass_mₑ": 0.77, "effective_density_of_valence_states_at_300_K_per_cm3": 1.7e+19, "valence_top_at": "zone-boundary point k = (0.5, 0, −0.5)", "distance_to_the_next_valence_band_eV": 0.27}, "structure": {"cell": {"a": 8.693, "b": 3.936, "c": 9.276, "beta": 107.16}, "sites": [["Li", "2e", 0.0735, 0.25, 0.1027], ["Tl", "2e", 0.2131, 0.25, 0.7601], ["Zr", "2e", 0.6793, 0.25, 0.6551], ["Se", "2e", 0.1233, 0.25, 0.3814], ["Se", "2e", 0.5398, 0.25, 0.3452], ["Se", "2e", 0.7759, 0.25, 0.9491]], "relaxed_in": "r²SCAN+rVV10", "starting_structure": "a calculated one from the Alexandria database"}, "ground_state": {"method": "r²SCAN+rVV10", "program": "dft", "energy_above_hull_meV_per_atom": 40, "magnetic_order": "none"}, "notes_on_the_results": {"notes": ["HSE06 puts the conduction bottom at Γ, so the electrons' masses may differ from these."]}, "run_times": {"this_property": ["r²SCAN+rVV10 single point with band energies, 6 runs (12 atoms, 36 k-points): from 15 s (bands at 55 k-points) to 37 s (bands at 320 k-points) on 16 vCPUs (Intel Xeon), summing to 2.5 min.", "r²SCAN+rVV10 single point with band energies (12 atoms, 36 k-points, bands at 1 k-point): 10 s on 4 vCPUs (Intel Xeon).", "BoltzTraP2, band interpolation and Boltzmann transport (12 atoms, 5 bands, 722 irreducible k-points): 23 s on 4 vCPUs (AMD EPYC).", "Together these used 41 vCPU-minutes."]}}